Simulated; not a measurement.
{"formula": "CaLa4Ga5", "space_group": "P4/mmm", "property": "optical response and colour of a metal", "method": {"name": "r²SCAN", "program": "dft", "known_error": "In our tests on 21 metals, its reflectance near 633 nm missed the measured one by 4 percentage points in the median, but by 19 to 28 in copper, TiN and AuAl₂, and in an earlier test by 38 in VN."}, "notes": ["The spectrum is that of independent particles, without local fields or spin–orbit coupling. The free electrons' damping isn't calculated, but taken as 0.1 eV. The transitions between bands are smeared by 0.1 eV, and their lifetimes, which would smooth peaks and dips, are left out.", "A reflectance is a flat surface's at normal incidence, and the colour is that of its mirror reflection in daylight. They and ε are means over polarisations. The film is free-standing and has that mean ε, and the sunlight is AM1.5G. The sphere is far smaller than the wavelength, and a value for a range is a mean over photon energy.", "r²SCAN misplaces the f levels of La, so the transitions from or to them are unreliable.", "The lowest plasmon is taken as the first energy at which ε₁ rises through zero with an ε₂ under 2, or under 5 if that zero is sharp. The strongest peak of energy loss can lie far higher. Over 8 eV ε₁ often grazes zero, so the plasmon can be many eV wide, and another zero could have counted. Its energy hasn't been tested against measurement."], "values": {"unscreened_plasma_energy_of_free_electrons_eV": 3.54, "least_unscreened_plasma_energy_over_polarisations_eV": 3.08, "polarisation_of_plasmon_and_onset": "across c", "lowest_plasmon_eV": 11.32, "interband_onset_eV": null, "reflectance_percent": {"450 nm": 62, "550 nm": 64, "633 nm": 61, "650 nm": 62}, "permittivity_at_633_nm": {"ε1": -5.5, "ε2": 25}, "interband_ε2": {"0.5 eV": 35, "0.75 eV": 31, "1 eV": 39, "1.25 eV": 42, "1.5 eV": 35, "2 eV": 25, "3 eV": 10, "5 eV": 5.1}, "plasmonic_quality_−ε1/ε2_at_633_nm": 0.22, "colour_CIELAB": {"L*": 84, "a*": -3, "b*": 1, "C*": 3}, "sunlight_absorbed_by_an_opaque_piece_percent": 38, "daylight_through_a_10_nm_film_percent": 19, "width_of_hyperbolic_range_eV": 0.0, "absorption_of_a_small_sphere_in_water_um2_per_um3": {"400 to 700 nm": 16, "700 to 1350 nm": 3.8}, "mean_interband_ε2_from_800_to_2500_nm": 36}, "structure": {"cell": {"a": 3.744, "c": 18.815}, "sites": [["Ca", "1a", 0, 0, 0], ["La", "2g", 0, 0, 0.1941], ["La", "2g", 0, 0, 0.399], ["Ga", "1d", 0.5, 0.5, 0.5], ["Ga", "2h", 0.5, 0.5, 0.0933], ["Ga", "2h", 0.5, 0.5, 0.2987]], "relaxed_in": "r²SCAN", "starting_structure": "a calculated one from the Alexandria database"}, "ground_state": {"method": "r²SCAN", "program": "dft", "energy_above_hull_meV_per_atom": 90, "magnetic_order": "none"}, "notes_on_the_results": {"notes": ["The free electrons' plasma energy is 3.54 eV (3.8 across c and 3.1 along c). The plasmon is given for light polarised across c, where the crystal conducts best. That polarisation's ε₁ first rises through zero at 0.61 eV, but with an ε₂ of 34 that is too damped to count as a plasmon. The lowest zero that is sharp, or has little loss, is the plasmon at 11.32 eV.", "Up to 8 eV, the mean ε₂ of the transitions between bands has local peaks of 43 at 1.2 eV and 6.7 at 5.8 eV. For light polarised across c, the ε₂ of the transitions between bands is already over 1 at 0.3 eV, the lowest energy that is looked at, so no onset is given. A clear window, in which it stays under 1 just above the plasmon, is looked for only where the plasmon lies under 5 eV.", "At 633 nm, depending on the polarisation, it reflects 63% across c and 59% along c, a contrast of 3 points by the unrounded values.", "The absorption of a small sphere of it in water has no strong, clear peak between 0.5 and 5 eV, but rises to 92 μm² per μm³ by 5 eV. The sphere's plasmon needs ε₁ near −3.5 and a small ε₂.", "From 0.62 eV to 0.73 eV, ε₁ is negative for one polarisation and positive for another, and that is the widest of several such stretches. But to count as hyperbolic it has to be larger in size than ε₂ in both, and no such range is 0.05 eV wide. Within that stretch it comes nearest at 0.66 eV, where ε is 4.0 + 33i across c and −5.4 + 41i along c."]}, "run_times": {"this_property": ["r²SCAN single point with independent-particle optics (10 atoms, 256 k-points, 128-point k-mesh for the optics, 189 bands, k·p interpolation between the k-points): 2.2 min on 4 vCPUs (AMD EPYC)."]}}